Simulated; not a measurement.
{"formula": "NbPd3Se4", "space_group": "P-43m", "property": "electric field gradients and quadrupole couplings", "method": {"name": "r²SCAN+rVV10", "program": "dft", "known_error": "In our tests on 74 crystals, 83 quadrupole couplings of various elements lay typically 10% from the measured ones, and within 25% four times in five, though small ones can be far off."}, "notes": ["The gradients are for atoms at rest. Vzz is the tensor's principal value of largest size."], "values": {"sites": {"Pd": {"Vzz_1e21_V_per_m2": null}, "Nb": {"Vzz_1e21_V_per_m2": 0.0}, "Se": {"Vzz_1e21_V_per_m2": -17.5, "asymmetry": 0.0, "Vzz_axis": "along ⟨111⟩ (towards a neighbouring Nb)"}}}, "structure": {"cell": {"a": 5.795}, "sites": [["Pd", "3c", 0, 0.5, 0.5], ["Nb", "1b", 0.5, 0.5, 0.5], ["Se", "4e", 0.2523, 0.2523, 0.2523]], "relaxed_in": "r²SCAN+rVV10", "starting_structure": "a calculated one from the Alexandria database"}, "ground_state": {"method": "r²SCAN+rVV10", "program": "dft", "energy_above_hull_meV_per_atom": 145, "magnetic_order": "none"}, "notes_on_the_results": {"notes": ["In 10²¹ V/m², Vzz comes out as −0.87 (asymmetry 0.00) at Pd. That isn't given as a value, since it's what is left of large parts that cancel, on which our codes have disagreed.", "Among the atoms of Se, Vzz lies along 4 different directions.", "By Löwdin's projections, Se's p orbital along the axis of Vzz holds 1.52 electrons, and the two across it 1.41 each on average. These counts move charge from anions to cations, so they compare only between sites with like neighbours, and to about 0.03 electron. In our tests an imbalance of under 0.2 electron followed the gradient poorly."]}, "run_times": {"this_property": ["r²SCAN+rVV10 single point with electric field gradients (8 atoms, 2,048 k-points): 11 s on 16 vCPUs (AMD EPYC).", "r²SCAN+rVV10 single point with electric field gradients (8 atoms, 11×11×11 k-mesh): 23 s on 4 vCPUs (AMD EPYC).", "r²SCAN+rVV10 single point (8 atoms, 500 k-points): 21 s on 4 vCPUs (AMD EPYC).", "Together these used 5.9 vCPU-minutes."]}}